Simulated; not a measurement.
{"formula": "Y2Ga2Te", "space_group": "R-3m", "property": "electric field gradients and quadrupole couplings", "method": {"name": "r²SCAN", "program": "dft", "known_error": "In our tests on 74 crystals, 83 quadrupole couplings of various elements lay typically 10% from the measured ones, and within 25% four times in five, though small ones can be far off."}, "notes": ["The gradients are for atoms at rest. Vzz is the tensor's principal value of largest size. A coupling is the size of eQVzz/h, for the isotope's tabulated quadrupole moment Q (Stone, IAEA, INDC(NDS)-0833, 2021).", "Spin–orbit coupling is left out, which can move the gradients at and beside Te. In our tests it moved some heavy elements' by next to nothing, and Bi's in Bi₂Se₃ by over half."], "caution": "Some of these results are doubtful; see the notes after them.", "structure": {"cell": {"a": 4.189, "c": 24.037}, "sites": [["Y", "6c", 0, 0, 0.4158], ["Ga", "6c", 0, 0, 0.1798], ["Te", "3a", 0, 0, 0]], "relaxed_in": "r²SCAN", "starting_structure": "a guess, made by putting other elements into another crystal's structure, and relaxing or resizing it with learned potentials"}, "values": {"sites": {"Y": {"Vzz_1e21_V_per_m2": 1.2, "asymmetry": 0.0}, "Ga": {"Vzz_1e21_V_per_m2": -1.01, "asymmetry": 0.0, "Vzz_axis": "along c", "isotope": "69Ga", "quadrupole_coupling_size_MHz": 4.17, "highest_NQR_line_MHz": 2.09}, "Te": {"Vzz_1e21_V_per_m2": 2.58, "asymmetry": 0.0}}}, "ground_state": {"method": "r²SCAN", "program": "dft", "energy_above_hull_meV_per_atom": 0, "magnetic_order": "none"}, "notes_on_the_results": {"notes": ["By Löwdin's projections, Ga's p orbital along the axis of Vzz holds 0.92 electrons, and the two across it 0.78 each on average. These counts move charge from anions to cations, so they compare only between sites with like neighbours, and to about 0.03 electron. In our tests an imbalance of under 0.2 electron followed the gradient poorly.", "At Y and Te, a coarser mesh of k-points may change the gradient by up to a quarter, or by 0.04 × 10²¹ V/m² where it is small."]}, "run_times": {"this_property": ["r²SCAN single point with electric field gradients (5 atoms, 3,200 k-points): 15 s on 16 vCPUs (AMD EPYC).", "r²SCAN single point with electric field gradients (5 atoms, 1,728 k-points): 20 s on 4 vCPUs (AMD EPYC).", "r²SCAN single point (5 atoms, 722 k-points): 12 s on 4 vCPUs (AMD EPYC).", "Together these used 6.1 vCPU-minutes."]}}